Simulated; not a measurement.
{"formula": "Tl2GaCrCl6", "space_group": "P-1", "property": "magnetic ground state among collinear orders", "method": {"name": "r²SCAN+U+rVV10 (U = 1 eV on Cr)", "program": "dft", "known_error": "On oxides and halides with a U in our tests, it told rightly whether a magnet has a net moment or is an antiferromagnet in 158 of 184, missed measured ordered moments by 0.3 μB on average, and gave an order to 10 of 11 that really have none. Its competing phases and elements may have used any of our builds. Put on one zero, their energies agreed within 0.13 meV per atom in nine of ten, but about one magnetic run in fifty ended in another state."}, "notes": ["The moments are spins alone, and a site's is that within a sphere whose radius is about 0.4 of its atom's shortest bond.", "The values with spin–orbit coupling rest on a further run, with no atom moved and the spins started along c. All the others leave it out.", "In our tests on five chlorides and bromides, the gap in r²SCAN with a U was up to 1.5 eV too narrow."], "caution": "Some of these results are doubtful; see the notes after them.", "structure": {"cell": {"a": 7.06, "b": 7.083, "c": 7.105, "alpha": 61.51, "beta": 61.63, "gamma": 60.48}, "sites": [["Tl", "2i", 0.2468, 0.2531, 0.2575], ["Ga", "1a", 0, 0, 0], ["Cr", "1h", 0.5, 0.5, 0.5], ["Cl", "2i", 0.2387, 0.2981, 0.7103], ["Cl", "2i", 0.2406, 0.782, 0.6804], ["Cl", "2i", 0.3272, 0.7077, 0.2114]], "relaxed_in": "r²SCAN+U+rVV10 (U = 1 eV on Cr)", "starting_structure": "a calculated one from the Alexandria database"}, "values": {"magnetic_order": "antiferromagnetic", "kind_of_order_is_decided_in_this_method": true, "net_moment_μB_per_formula_unit": 0.0, "site_moments_μB": {"Cr": [2.85, -2.85]}, "with_spin_orbit": {"sizes_of_spin_moments_μB": {"Cr": 2.85}}, "without_it_on_the_same_k_points": {"sizes_of_spin_moments_μB": {"Cr": 2.85}}, "list_of_orders": [{"order": "the ground state's order (spins opposed in 1/3 of the Cr–Cr pairs at 7.02 Å)", "energy_meV_per_magnetic_atom": -12.6}, {"order": "spins opposed in all of the Cr–Cr pairs at 7.02 Å", "energy_meV_per_magnetic_atom": -10.0}, {"order": "spins opposed in 2/3 of the Cr–Cr pairs at 7.02 Å", "energy_meV_per_magnetic_atom": -8.0}, {"order": "parallel spins", "energy_meV_per_magnetic_atom": 0}]}, "ground_state": {"method": "r²SCAN+U+rVV10", "program": "dft", "energy_above_hull_meV_per_atom": 68}, "notes_on_the_results": {"notes": ["By their coarse meshes of k-points, the list's energies can be several meV off.", "The crystal's relaxation began in space group R-3 with 10 atoms in the primitive cell, and didn't keep that symmetry.", "Spins are parallel out to 7.08 Å, and opposed in all of the Cr–Cr pairs at 7.11 Å and in none at 7.12 Å. The spins form alternating (001) layers, 5.9 Å apart. With its spins parallel, the net moment is 3.00 μB per formula unit, which counts the spin outside the spheres too.", "This is the lowest state found from five collinear starts. The list's distances and energies, per Cr, are from rougher runs with fewer k-points, on the structure relaxed from parallel spins. With the two compared states relaxed and with the full k-points, this state lies 15.2 meV per Cr below parallel spins. The list leaves out the state without moments, which lies at +3183."]}}